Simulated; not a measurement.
{"formula": "Pd2SnSe3", "space_group": "P-3m1", "property": "plasma frequency and Fermi velocity", "method": {"name": "r²SCAN", "program": "The DFT code and BoltzTraP2 26.3.1", "known_error": "In our tests on 28 metals, its plasma frequencies missed the measured ones by 13% in the median and were mostly too high, most of all in the magnets Fe and FeSn, at 1.7 and 2.6 times the measured."}, "notes": ["BoltzTraP2 interpolated the bands from 1757 irreducible k-points. The sums over the Fermi surface are at 300 K, without spin–orbit coupling. The plasma frequency is Drude's, unscreened. All electrons are taken to have one mean free path λ, which isn't calculated. Correlations that make electrons heavier are left out."], "structure": {"cell": {"a": 7.586, "c": 5.114}, "sites": [["Pd", "1a", 0, 0, 0], ["Pd", "3e", 0.5, 0, 0], ["Sn", "2d", "1/3", "2/3", 0.3579], ["Se", "6i", 0.1737, 0.8263, 0.7492]], "relaxed_in": "r²SCAN", "starting_structure": "a calculated one from the Alexandria database"}, "values": {"plasma_frequency_eV": 3.36, "rms_fermi_velocity_1e5_m_per_s": 3.41, "resistivity_times_mean_free_path_1e-16_ohm_m2": 17.4, "lowest_plasma_frequency_eV": 3.0, "highest_plasma_frequency_eV": 3.53, "resistivity_times_mean_free_path_along_best_axis_1e-16_ohm_m2": 16.0, "resistivity_times_mean_free_path_along_worst_axis_1e-16_ohm_m2": 21.1}, "ground_state": {"method": "r²SCAN", "program": "dft", "energy_above_hull_meV_per_atom": 52, "magnetic_order": "none"}, "notes_on_the_results": {"notes": ["The plasma frequency is 3.53 eV in the ab plane and 3.00 along c, with a root mean square of 3.36. On their own k-mesh, these sums have 0.79 states per eV and atom at the Fermi level.", "The resistivity times λ is 16.0 × 10⁻¹⁶ Ω m² in the ab plane and 21.1 along c, with a harmonic mean of 17.4."]}, "run_times": {"this_property": ["r²SCAN single point with band energies, 10 runs (12 atoms, 243 k-points): from 11 s (bands at 44 k-points) to 39 s (bands at 878 k-points) on 16 vCPUs (AMD EPYC), summing to 4.2 min.", "BoltzTraP2, band interpolation and Boltzmann transport, 5 runs (12 atoms, 5 bands): from 4 s (44 irreducible k-points) to 18 s (1,757 irreducible k-points) on 4 vCPUs (AMD EPYC), summing to 39 s.", "Together these used 70 vCPU-minutes."]}}